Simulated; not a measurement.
{"formula": "BaAl2Se2S2", "space_group": "Cccm", "property": "band gap", "method": {"name": "HSE06, without phonons or spin–orbit coupling, but for the values that name the coupling", "program": "dft"}, "structure": {"cell": {"a": 6.068, "b": 11.181, "c": 11.15}, "sites": [["Ba", "4a", 0, 0, 0.25], ["Al", "8l", 0.0075, 0.2589, 0], ["Se", "8k", 0.25, 0.25, 0.3374], ["S", "8l", 0.235, 0.0963, 0]], "relaxed_in": "r²SCAN+rVV10", "starting_structure": "a calculated one, made by putting other elements into a structure from the Materials Project or the Crystallography Open Database and relaxing it with the learned potential PET-OMat"}, "values": {"band_gap_eV": 4.33, "gap_type": "direct", "valence_top_at": "Γ", "conduction_bottom_at": "Γ", "least_direct_gap_eV": 4.33, "band_gap_with_spin_orbit_eV": 4.29}, "ground_state": {"method": "r²SCAN+rVV10", "program": "dft", "energy_above_hull_meV_per_atom": 7, "band_gap_eV": 3.64, "magnetic_order": "none"}, "notes_on_the_results": {"notes": ["The gap with spin–orbit coupling is HSE06's, less the 0.04 eV that the coupling takes from the gap in r²SCAN on this structure."], "on_the_method": {"known_error": "In our tests on crystals other than halides to which it gave 4 to 6 eV, HSE06 missed 14 measured band gaps by 0.4 eV on average, nearly always too narrow, and 28 edges of absorption by as much, either way."}}, "run_times": {"this_property": ["HSE06 single point with band energies (14 atoms, 18 k-points, bands at 6 k-points): 12 s on 16 vCPUs (AMD EPYC).", "r²SCAN single point, 2 runs (14 atoms): 10 s (24 k-points) and 13 s (108 k-points) on 4 vCPUs (AMD EPYC).", "r²SCAN single point with band energies (14 atoms, 24 k-points, bands at 50 k-points): 10 s on 16 vCPUs (AMD EPYC).", "r²SCAN single point with band energies, 2 runs (14 atoms, 24 k-points): 12 s (bands at 6 k-points) and 17 s (bands at 15 k-points) on 4 vCPUs (AMD EPYC).", "r²SCAN+SOC single point with band energies (14 atoms, 24 k-points, with a search for the band edges over many further k-points): 22 s on 16 vCPUs (AMD EPYC).", "Together these used 15 vCPU-minutes.", "Of these, the runs added for a study of the band edges with spin–orbit coupling (methods run: r²SCAN, r²SCAN+SOC) used 12 vCPU-minutes.", "A calculation may also rest on runs that weren't added for it."]}}